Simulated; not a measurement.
{"formula": "NbOF3", "space_group": "P4_2/mnm", "property": "effective masses", "method": {"name": "r²SCAN+rVV10 without spin–orbit coupling or phonons, as the bare bands' conductivity masses, averaged over each edge's carriers at 300 K", "program": "The DFT code and BoltzTraP2 26.3.1", "known_error": "In our tests against HSE06 with spin–orbit coupling, r²SCAN's mean masses were 8% off for the electrons of 12 semiconductors and 13% off for the holes of nine, which were mostly too light."}, "notes": ["A carrier's mass is the harmonic mean over directions.", "The distance to the next band is the least at one k-point, among the states within 0.1 eV of the edge.", "Values are capped at 50 mₑ. A heavier mass is only rough, and the interpolation's noise can make it far too light.", "Coordinates of k are in the reciprocal axes of the conventional cell.", "The remaining notes are on the crystal's structure and ground state.", "In a wide-gap oxide of Ti, V, Nb, Ta, Mo or W, the gap in r²SCAN+rVV10 is typically 0 to 15% below the measured edge of absorption, by our tests."], "structure": {"cell": {"a": 8.324, "c": 3.788}, "sites": [["Nb", "4f", 0.1461, 0.1461, 0], ["O", "4g", 0.3744, 0.6256, 0], ["F", "4g", 0.1042, 0.8958, 0], ["F", "8i", 0.1226, 0.3656, 0]], "relaxed_in": "r²SCAN+rVV10", "starting_structure": "a calculated one from the Materials Project"}, "values": {"electron_mass_mₑ": 1.1, "electron_masses_by_direction_mₑ": {"in the ab plane": 9.1, "along c": 0.38}, "electron_density_of_states_mass_mₑ": 2.6, "effective_density_of_conduction_states_at_300_K_per_cm3": 1.1e+20, "conduction_bottom_at": "Γ", "distance_to_the_next_conduction_band_eV": 0.0, "hole_mass_mₑ": 1.6, "hole_masses_by_direction_mₑ": {"in the ab plane": "over 50", "along c": 0.54}, "hole_density_of_states_mass_mₑ": 15, "effective_density_of_valence_states_at_300_K_per_cm3": 1.4e+21, "valence_top_at": "near k = (0.46, 0.46, 0.12)", "distance_to_the_next_valence_band_eV": 0.0}, "ground_state": {"method": "r²SCAN+rVV10", "program": "dft", "energy_above_hull_meV_per_atom": 64, "magnetic_order": "none"}, "notes_on_the_results": {"notes": ["Holes, whose edge lies at a point near k = (0.46, 0.46, 0.12): 110 mₑ in the ab plane and 0.54 along c, with a harmonic mean of 1.61. Their density-of-states mass, with all bands and valleys, is 14.7 mₑ. Two bands meet at the edge, to within 5 meV.", "The remaining notes are on the crystal's structure and ground state.", "The crystal lies 64 meV per atom above another structure of this formula, one from our own calculations in space group Cmcm."]}, "run_times": {"this_property": ["r²SCAN+rVV10 single point with band energies, 5 runs (20 atoms, 32 k-points): from 6 s (bands at 100 k-points) to 22 s (bands at 320 k-points) on 16 vCPUs, summing to 58 s.", "r²SCAN+rVV10 single point with band energies (20 atoms, 32 k-points, bands at 1 k-point): 12 s on 4 vCPUs (Intel Xeon).", "BoltzTraP2, band interpolation and Boltzmann transport (20 atoms, 12 bands, 341 irreducible k-points): 6 s on 4 vCPUs (Intel Xeon).", "Together these used 17 vCPU-minutes."]}}